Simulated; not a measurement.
{"formula": "CoPd2", "space_group": "I4/mmm", "property": "Raman spectrum", "method": {"name": "harmonic modes at Γ, from force constants by displacements in r²SCAN", "program": "The DFT code, with our own scripts for the modes and their symmetries", "known_error": "In our tests on 8 metals, half of 23 measured Raman lines were met within 2.1%, but three were 13 to 15% off."}, "notes": ["The lines' areas aren't calculated.", "Scattering by magnons is left out.", "The k-points can move a metal's low modes far: in our tests a denser mesh raised one by half in one metal, and made a large imaginary one real in another.", "The remaining notes are on the crystal's structure and ground state.", "r²SCAN can give a metal moments that are too large, or that the real one lacks, and can choose the wrong order."], "caution": "Some of these results are doubtful; see the notes after them.", "values": {"lines_allowed_by_symmetry": 2, "strongest_line_cm-1": null, "strongest_line_percent_of_area": null, "strongest_line_efficiency_1e-9_per_cm_per_sr": null, "total_efficiency_1e-9_per_cm_per_sr": null, "lines": [{"frequency_cm-1": 117, "symmetry": "Eg", "kinetic_energy_and_motion": "Pd 100%"}, {"frequency_cm-1": 183, "symmetry": "A1g", "kinetic_energy_and_motion": "Pd 100%"}], "optical_modes_by_where_symmetry_allows_them": {"Raman": "A1g + Eg", "infrared": "A2u + Eu"}}, "structure": {"cell": {"a": 2.705, "c": 11.303}, "sites": [["Co", "2a", 0, 0, 0], ["Pd", "4e", 0, 0, 0.3421]], "relaxed_in": "r²SCAN", "starting_structure": "a calculated one from the Alexandria database"}, "ground_state": {"method": "r²SCAN", "program": "dft", "energy_above_hull_meV_per_atom": 0, "magnetic_order": "ferromagnetic"}, "notes_on_the_results": {"notes": ["In r²SCAN the crystal has no gap, so any laser would be in resonance.", "Its harmonic spectrum, by frozen waves, isn't settled, since shifts of the atoms by about 0.003 Å changed the energy or the moments by more than harmonic forces allow. So its stability isn't known, and the same may have spoilt the numbers here."]}, "run_times": {"this_property": ["r²SCAN finite-difference Γ-point phonons with their ground state (3 atoms, 4,608 k-points, spin-polarised): 2.7 min on 16 vCPUs (AMD EPYC)."]}}